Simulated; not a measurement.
{"material": "amorphous Ge₁₉Se₈₁", "nominal_atomic_percent": {"Ge": 19.0, "Se": 81.0}, "how_its_cells_were_made": "A learned potential (a NEP) cooled 6 melts of about 100 atoms (starting temperature 1200 K) at 0.7 K/ps, under 0.3 GPa, and another, PET-MAD, annealed them. VASP, in r²SCAN+rVV10 without spin, then relaxed each glass's atoms and volume at 0 K. The melts were cooled under a load, which was chosen to bring six trial glasses near their measured densities. So fast a quench leaves more disorder than a real glass has, and the composition may really crystallise or unmix.", "cell": "Number 3 of 6. One cell's values scatter about the glass's.", "atoms_in_the_cell": {"Ge": 19, "Se": 81}, "structure": {"method": "A learned potential's quench, last relaxed in r²SCAN+rVV10 by our DFT code.", "cubic_cell_side_angstrom": 14.51, "positions_angstrom": {"Ge": [[4.96, 4.13, 1.51], [3.5, 0.55, 6.28], [11.33, 10.6, 10.14], [1.71, 6.37, 9.16], [6.15, 2.23, 12.97], [3.31, 0.72, 11.42], [6.82, 6.84, 11.49], [14.4, 12.15, 5.0], [11.34, 3.44, 3.62], [6.98, 0.03, 5.83], [12.94, 10.98, 1.99], [8.09, 8.56, 2.11], [10.67, 2.1, 11.12], [6.44, 10.2, 10.12], [8.27, 9.39, 13.21], [10.16, 6.56, 3.39], [5.29, 13.41, 8.76], [9.25, 0.56, 3.85], [5.06, 7.22, 3.71]], "Se": [[1.84, 12.06, 12.51], [13.33, 4.59, 4.14], [6.31, 8.1, 13.42], [2.98, 2.53, 9.92], [9.59, 1.81, 13.2], [10.86, 8.31, 9.59], [1.19, 14.28, 11.96], [3.7, 2.31, 2.52], [4.69, 2.66, 6.56], [3.8, 8.56, 6.76], [9.66, 4.7, 4.76], [0.78, 1.77, 9.16], [10.02, 7.88, 12.47], [0.69, 10.79, 6.8], [5.36, 11.87, 14.22], [13.73, 10.73, 10.13], [3.42, 5.46, 0.28], [7.64, 2.05, 4.78], [13.96, 7.97, 0.44], [12.1, 0.86, 8.37], [9.77, 3.44, 9.33], [6.82, 0.58, 8.12], [14.49, 6.63, 7.54], [5.99, 5.07, 3.44], [14.36, 12.27, 8.51], [6.52, 0.35, 1.64], [2.69, 7.42, 3.69], [5.0, 5.31, 11.44], [13.43, 2.66, 13.5], [0.14, 3.1, 7.38], [5.76, 8.89, 2.16], [4.96, 13.62, 5.03], [10.69, 3.68, 1.32], [6.35, 11.38, 8.06], [8.79, 10.43, 0.77], [2.96, 11.84, 0.01], [1.62, 2.69, 1.48], [8.87, 0.18, 1.53], [12.7, 4.4, 0.37], [1.34, 12.42, 3.16], [0.73, 10.39, 2.06], [12.58, 6.65, 3.19], [13.14, 11.96, 13.12], [3.33, 4.52, 6.15], [6.96, 8.01, 9.43], [8.77, 13.14, 5.15], [2.83, 9.49, 4.85], [13.2, 4.8, 8.19], [10.31, 11.98, 8.47], [3.01, 13.68, 8.14], [11.42, 8.77, 7.32], [6.22, 3.38, 10.88], [13.69, 6.66, 11.54], [9.0, 6.51, 1.31], [5.13, 13.65, 11.12], [1.58, 0.9, 4.88], [1.08, 5.31, 11.21], [3.51, 8.41, 11.5], [12.25, 11.44, 4.23], [5.75, 12.66, 1.88], [7.75, 0.54, 12.42], [9.21, 8.58, 4.21], [1.59, 5.01, 1.7], [11.16, 14.42, 10.31], [4.0, 1.48, 13.56], [6.91, 3.65, 0.22], [5.88, 7.94, 5.84], [10.22, 1.96, 7.52], [14.34, 14.35, 6.02], [8.05, 11.17, 11.62], [14.38, 8.57, 12.7], [1.99, 8.66, 9.7], [10.88, 11.34, 12.38], [9.6, 10.22, 7.06], [11.92, 9.04, 0.98], [3.74, 5.41, 8.31], [12.66, 3.34, 11.38], [11.52, 1.17, 4.28], [4.37, 10.57, 11.27], [8.9, 5.82, 12.03], [12.53, 12.92, 0.66]]}}, "density": {"method": "The volume that VASP's r²SCAN+rVV10 gave after the learned potential's quench.", "known_error": "It was about 4% under the measured density in 32 chalcogenide glasses and films.", "g_per_cm3": 4.23}, "thermal_conductivity": {"method": "Calculated by the harmonic theory of Allen and Feldman, in r²SCAN+rVV10 without spin, by our plane-wave PAW DFT code. That relaxed the cell's atoms again at its volume, to 0.003 eV/Å, and found its force constants by perturbation theory, at 300 eV and Γ. They were interpolated to 4×4×4 wavevectors, with the long-ranged forces of the Born charges. A mode's diffusivity sums its couplings to the others by the heat flux, and we gave that sum's delta function a Gaussian's standard deviation of 0.38 meV, which is four spacings of the lower half of the modes. The modes have Bose–Einstein statistics, and the structure is frozen at every temperature. Anharmonicity, the long free paths of sound waves, any electrons' heat and a film's interfaces are left out.", "known_error": "It usually reads low, and it failed its check on changes. For about 35 chalcogenide glasses and films at room temperature, it gave a median of about 0.75 of the measured value, and 0.6 to 1.15 for eight in ten. Most bulk selenides read about 0.7, as did Ge₂Sb₂Te₅, the best-measured film, while one laboratory's films and two Te-rich glasses mostly read high. It followed the changes among bulk Ge–Ga–Se glasses, but among like tellurides it did worse than assuming none. Other temperatures are unchecked, and many such glasses soften or crystallise below 600 K.", "at_300_k_w_per_m_k": 0.136, "along_x_y_and_z_at_300_k_w_per_m_k": [0.126, 0.127, 0.156], "by_temperature_w_per_m_k": {"100 K": 0.123, "150 K": 0.13, "200 K": 0.133, "250 K": 0.135, "300 K": 0.136, "400 K": 0.137, "500 K": 0.138, "600 K": 0.138}}, "dielectric_response": {"method": "Perturbation theory in r²SCAN+rVV10 by our DFT code, on one shifted k-point, with the ions' part from the harmonic modes at Γ. One soft mode can dominate that part in a cell.", "known_error": "These weren't checked against measurements, and defect levels in a quenched cell's gap can inflate them. In 99 chalcogenide cells the electronic constant was a median 6% above that of a method in VASP, and the static one 9%. In this cell, the program warned that the k-points may be too few for this response.", "electronic_dielectric_constant": 6.78, "static_dielectric_constant": 8.61, "mean_born_charges_e": {"Ge": 2.31, "Se": -0.54}}, "run_times": ["r²SCAN+rVV10 relaxation, perturbation theory with a field and Allen–Feldman sums in our DFT code (100 atoms): 1,184 s on 16 vCPUs (AMD EPYC)."]}